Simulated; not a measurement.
{"formula": "HfNb2Si", "space_group": "Cmcm", "property": "Bader charges", "method": {"name": "r²SCAN, with Bader's analysis of the density", "program": "our DFT code", "known_error": "In our tests on over 100 crystals, our DFT code's and VASP's mean charges of an element differed by 0.01 e in the median, and by about 0.3 e at most, in perchlorates, where our DFT code's match a calculation with all the electrons."}, "notes": ["A Bader charge is not an oxidation state: in a salt it's usually smaller, and in an alloy it also counts how the atoms share the space.", "Our own script averages the atoms' charges, and gives any maximum of the density on a bond between two like atoms of a non-metal or metalloid to those atoms.", "Electrons between the atoms, as in an electride, count as an atom's unless the density has a maximum there.", "The values leave out spin–orbit coupling."], "structure": {"cell": {"a": 3.561, "b": 9.973, "c": 8.143}, "sites": [["Hf", "4c", 0, 0.0473, 0.25], ["Nb", "8f", 0, 0.3559, 0.0491], ["Si", "4c", 0, 0.7599, 0.25]], "relaxed_in": "r²SCAN", "starting_structure": "a calculated one from the Alexandria database"}, "values": {"mean_charges_e": {"Hf": 1.19, "Nb": 0.24, "Si": -1.67}, "mean_basin_volumes_Å3": {"Hf": 16.1, "Nb": 18.4, "Si": 19.4}}, "ground_state": {"method": "r²SCAN", "program": "our DFT code", "energy_above_hull_meV_per_atom": 76, "magnetic_order": "none"}, "run_times": {"this_property": ["Our DFT code, r²SCAN single point with Bader charges (8 atoms, 600 k-points): 38 s on 4 vCPUs (AMD EPYC)."]}}